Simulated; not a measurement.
{"formula": "GeSe", "space_group": "I4/m", "property": "spin–orbit splittings at the band edges", "method": {"name": "r²SCAN with spin–orbit coupling", "program": "our DFT code", "known_error": "In our tests on 11 semiconductors with no atom heavier than tellurium, r²SCAN's split-off energies were typically 5% under the measured ones (in Carrier and Wei, arXiv:cond-mat/0403409), while its gaps are usually too narrow, and its spin splittings have had only one test against measurement (Sakano et al., arXiv:1205.3005)."}, "notes": ["The bands, and so the gap, were made self-consistent with spin–orbit coupling, with no atom moved.", "The crystal has an inversion, which with time reversal keeps every level twofold, so no band's spins are split.", "Coordinates of k are in the reciprocal axes of the conventional cell."], "caution": "The crystal's structure or ground state is in some doubt; see the notes after the results.", "structure": {"cell": {"a": 8.422, "c": 5.719}, "sites": [["Ge", "8h", 0.0594, 0.299, 0], ["Se", "8h", 0.2066, 0.5623, 0]], "relaxed_in": "r²SCAN+rVV10", "starting_structure": "a calculated one from the Alexandria database"}, "values": {"r²SCAN_gap_without_the_coupling_eV": 0.99, "r²SCAN_gap_with_the_coupling_eV": 0.98, "valence_top_at": "near k = (0.17, 0.5, 0.5)", "conduction_bottom_at": "near k = (0.14, 0.77, 0.02)", "valence_spin_splitting_meV": 0, "valence_spin_splitting_coefficient_α_eV_Å": 0, "conduction_spin_splitting_meV": 0, "conduction_spin_splitting_coefficient_α_eV_Å": 0}, "measured": ["Measured on GeSe (orthorhombic, Pnma): band gap 1.16 eV.", "Measured on GeSe (Pnma): band gap 1.2 eV (optical)."], "ground_state": {"method": "r²SCAN+rVV10", "program": "our DFT code", "energy_above_hull_meV_per_atom": 120, "magnetic_order": "none"}, "repeats": [{"of": "a study of the band edges with spin–orbit coupling", "report": ["VASP calculated the crystal again in r²SCAN with spin–orbit coupling, self-consistently and with no atom moved. VASP's levels were taken at the k-points of our DFT code's edges. The bands without the coupling are our DFT code's.", "Band gap with the coupling: 0.97 eV, indirect, from a point near k = (0.17, 0.5, 0.5) to a point near k = (0.14, 0.77, 0.02). Here k is in the reciprocal axes of the conventional cell.", "Without the coupling, neither edge is a threefold level that lies clear of the other bands, so no split-off energy is given.", "The crystal has an inversion, which with time reversal keeps every level twofold, so no band's spins are split."]}], "notes_on_the_results": {"notes": ["Without the coupling, neither edge is a threefold level that lies clear of the other bands, so no split-off energy is given.", "The remaining notes are on the crystal's structure and ground state.", "The crystal lies 120 meV per atom above another structure of this formula, one from Alexandria in space group R-3m, whose strongest bonds, judged by their lengths, form layers.", "Another structure of this formula, a measured one (COD 1528768) in space group Pnma, whose strongest bonds, judged by their lengths, form layers, lies 91 meV per atom below the crystal.", "At its size, the gap in r²SCAN+rVV10 is typically 20 to 40% too narrow, by our tests, and can be under half the real one."]}, "run_times": {"this_property": ["Our DFT code, r²SCAN single point, 2 runs (8 atoms): 4 s (45 k-points) and 10 s (256 k-points) on 4 vCPUs (Intel Xeon).", "Our DFT code, r²SCAN single point with band energies, 3 runs (8 atoms, 45 k-points): from 7 s (bands at 42 k-points) to 15 s (bands at 51 k-points) on 4 vCPUs (Intel Xeon), summing to 34 s.", "Our DFT code, r²SCAN+SOC single point with band energies (8 atoms, 45 k-points, with a search for the band edges over many further k-points): 40 s on 16 vCPUs (AMD EPYC).", "Together these used 14 vCPU-minutes."]}}